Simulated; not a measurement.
{"formula": "AgCr(SeO3)2", "space_group": "Pna2_1", "property": "magnetic ground state among collinear orders", "method": {"name": "r²SCAN+U (U = 1 eV on Cr)", "program": "dft", "known_error": "On oxides and halides with a U in our tests, it told rightly whether a magnet has a net moment or is an antiferromagnet in 158 of 184, missed measured ordered moments by 0.3 μB on average, and gave an order to 10 of 11 that really have none. Its competing phases and elements may have used any of our builds. Put on one zero, their energies agreed within 0.13 meV per atom in nine of ten, but about one magnetic run in fifty ended in another state."}, "notes": ["The moments are spins alone, and a site's is that within a sphere whose radius is about 0.4 of its atom's shortest bond.", "In our tests on oxides, the gap in r²SCAN with a U missed measured ones by 0.5 eV on average, and was about as often too wide as too narrow."], "caution": "Some of these results are doubtful; see the notes after them.", "structure": {"cell": {"a": 13.837, "b": 5.229, "c": 7.608}, "sites": [["Ag", "4a", 0.1204, 0.1225, 0], ["Cr", "4a", 0.126, 0.792, 0.4876], ["Se", "4a", 0.0296, 0.305, 0.6732], ["Se", "4a", 0.2197, 0.2737, 0.3044], ["O", "4a", 0.0122, 0.5817, 0.5578], ["O", "4a", 0.0379, 0.0922, 0.5017], ["O", "4a", 0.0866, 0.7577, 0.2348], ["O", "4a", 0.1647, 0.8361, 0.7392], ["O", "4a", 0.2132, 0.4893, 0.4759], ["O", "4a", 0.2386, -0.0021, 0.4162]], "relaxed_in": "r²SCAN+U (U = 1 eV on Cr)", "starting_structure": "a guess, made by putting other elements into another crystal's structure, and relaxing or resizing it with learned potentials"}, "values": {"magnetic_order": "antiferromagnetic", "kind_of_order_is_decided_in_this_method": false, "net_moment_μB_per_formula_unit": 0.0, "site_moments_μB": {"Cr": [2.43, -2.43]}, "list_of_orders": [{"order": "the ground state's order (spins opposed in none of the Cr–Cr pairs at 5.23 Å, all at 5.60 Å and all at 6.93 Å)", "energy_meV_per_magnetic_atom": -0.3}, {"order": "spins opposed in all of the Cr–Cr pairs at 5.23 Å, all at 5.60 Å and half at 6.93 Å", "energy_meV_per_magnetic_atom": -0.1}, {"order": "parallel spins", "energy_meV_per_magnetic_atom": 0}, {"order": "spins opposed in all of the Cr–Cr pairs at 5.23 Å, half at 5.60 Å and half at 6.93 Å", "energy_meV_per_magnetic_atom": 0.1}]}, "ground_state": {"method": "r²SCAN+U", "program": "dft", "energy_above_hull_meV_per_atom": 0}, "notes_on_the_results": {"notes": ["By their coarse meshes of k-points, the list's energies can be several meV off.", "The lowest orders that were compared lie within 1 meV per magnetic atom of each other, so in this method the crystal would order only below about 10 K, if at all, unless other pairs of spins couple more strongly.", "The magnetic order is undecided, since the lowest states are too close to rank with confidence. One of them has a net moment of 3.0 μB per formula unit, and the values are for another. Spins are parallel out to 5.23 Å, and opposed in all of the Cr–Cr pairs at 5.60 Å and in none at 5.75 Å. The spins form (100) layers 3.5 Å apart, two up and two down.", "This is the lowest state found from 12 collinear starts. The list's distances and energies, per Cr, are from rougher runs with fewer k-points, on the structure relaxed from parallel spins. With the full k-points, and relaxed only where that promised a gain, this state lies 0.3 meV per Cr below parallel spins. Relaxing this order promised next to no gain, so its structure is the one to which the parallel start relaxed. The gap depends on the order: in r²SCAN+U and on the same k-points, another state, with a net moment of 3.0 μB per formula unit, has a gap that is 0.31 eV narrower. In the rougher runs, an opposed order at +0.4 meV per Cr has a gap in r²SCAN+U that is 0.45 eV wider than parallel spins'. The list leaves out further states, from +0.1 up."]}}